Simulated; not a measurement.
{"material": "amorphous Zr₃₉Ti₃₅Si₂₆ oxide", "family": "amorphous high-κ oxides", "design": {"base": "Zr", "second": "Ti", "second_percent": 35, "third": "Si", "third_percent": 26, "fourth": null, "fourth_percent": 0, "nitrogen": 0}, "nominal_atomic_percent": {"O": 66.67, "Si": 8.67, "Ti": 11.67, "Zr": 13.0}, "method": "One cell of this glass, which learned potentials quenched from the melt and DFT then relaxed. One cell's values scatter about the glass's. Springs kept the hot anions from pairing. So fast a quench leaves more disorder than a real glass has, and the composition may really crystallise or unmix. VASP then calculated the cells in r²SCAN+rVV10 at one k-point, without spin. A cell counts as relaxed if no force is over 0.15 eV/Å. A learned potential proposes how the ions follow a strain or a field, and directions in which it slides are pinned. That can leave one cell's modulus a fifth too high. The moduli are Voigt's averages, an upper bound. Neighbours are counted within 1.32 times the cation's usual distance to its three nearest anions, and their means are over the cations. The mean bond length averages each kind of bond's median. The formation energy is from the elements' crystals and molecules, whose runs had their own cutoff and k-meshes, with no correction. The electrons' responses are plain r²SCAN's. The spectrum is of independent electrons on a finer mesh, with the empty bands raised by HSE06's shift. Tauc's line is fitted where α is 30,000 to 200,000 per cm, and no gap is given where it ends well below the cells' lowest transitions. The index is at 633 nm, from ε∞ in a finite field, with that spectrum's dispersion.", "check_against_measurements": {"summary": "Against measurements on dense films and bulk glasses of oxides and oxynitrides, this method's mean error, and its root-mean-square error in a change, were: density 1% low and 5% (45 cases); Young's modulus 18% low and 21% (29 cases); index 1% high and 3% (34 cases); dielectric constant κ 3% low and 37% (76 cases); Tauc gap 13% low and 23% (31 cases, and 1 with no value). Over amorphous materials of all sorts, they were 1% high and 2% for 50 bond lengths, and 1% high and 13% for 53 coordination numbers. No formation energy or thermal conductivity was compared.", "properties": {"density": {"bar": "met", "least_change_taken_as_resolved": "12%"}, "Young's modulus": {"bar": "missed, with an error in a change of 21% (23% among films), against a bar of 11% and 64% for predicting no change", "least_change_taken_as_resolved": "26%"}, "refractive index": {"bar": "missed, with an error in a change of 4.1% among films, against a bar of 3.5% and 19% for predicting no change", "least_change_taken_as_resolved": "7%"}, "dielectric constant κ": {"bar": "missed, with an error in a change of 37% (45% among films), against a bar of 15% and 90% for predicting no change", "least_change_taken_as_resolved": "57%"}, "Tauc gap": {"bar": "missed, with an error in a change of 23%, against a bar of 9% and 39% for predicting no change", "least_change_taken_as_resolved": "26%"}, "mean bond length": {"bar": "missed, with an error in a change of 2.7% among films, against a bar of 2% and 22% for predicting no change", "least_change_taken_as_resolved": "4%"}, "mean coordination number": {"bar": "missed, with an error in a change of 13% (15% among films), against a bar of 10% and 69% for predicting no change", "least_change_taken_as_resolved": "17%"}}}, "known_limit": "In the comparison with measurements, five of nine films with much La or Zr had a calculated κ of 1.6 to 1.8 times the measured one, though two of LaLuO₃ had a third too little. So a rise in κ that comes from adding either may not be real.", "atoms_in_the_cell": {"O": 64, "Si": 8, "Ti": 11, "Zr": 13}, "density_g_per_cm3": 3.995, "youngs_modulus_gpa": 107.218, "mean_coordination": 5.406, "mean_bond_length_angstrom": 1.968, "formation_energy_ev_per_atom": -3.329, "bulk_modulus_gpa": 75.099, "shear_modulus_gpa": 42.478, "failures": [], "structure_from_the_learned_potential": {"cubic_cell_side_angstrom": 10.717, "positions_angstrom": {"O": [[7.349, 6.084, 5.951], [7.077, 0.237, 5.729], [3.6, 9.051, 1.824], [10.635, 1.184, 10.37], [2.313, 9.907, 10.552], [1.782, 1.145, 8.398], [2.562, 6.556, 2.029], [6.261, 2.402, 10.53], [9.601, 6.263, 8.479], [6.06, 9.421, 10.476], [1.467, 4.096, 0.023], [5.636, 0.536, 1.27], [8.956, 1.964, 1.521], [8.576, 0.279, 3.64], [8.081, 0.489, 9.711], [8.386, 7.457, 0.144], [8.581, 3.59, 7.944], [2.246, 1.569, 0.812], [9.505, 5.458, 4.858], [4.391, 0.255, 6.205], [1.715, 3.631, 2.602], [3.124, 6.024, 10.421], [6.371, 9.513, 3.584], [9.444, 7.594, 2.493], [0.261, 0.91, 2.541], [4.096, 5.15, 3.215], [3.471, 3.194, 7.773], [5.147, 7.808, 7.161], [3.73, 5.622, 7.476], [1.268, 0.295, 5.845], [5.122, 4.799, 5.594], [6.346, 6.874, 9.3], [10.044, 9.29, 9.705], [4.354, 2.559, 4.869], [7.118, 5.122, 0.474], [0.786, 8.756, 4.697], [7.308, 5.13, 3.329], [3.307, 7.383, 5.259], [9.984, 3.985, 2.619], [5.942, 7.33, 1.23], [2.276, 4.949, 5.252], [9.609, 1.004, 7.263], [6.074, 10.098, 8.115], [4.467, 3.019, 1.907], [7.427, 3.519, 5.154], [0.859, 6.188, 3.86], [0.885, 8.897, 1.664], [3.046, 0.357, 3.582], [1.597, 6.767, 8.143], [10.079, 2.931, 5.554], [2.37, 9.089, 6.989], [6.761, 2.69, 2.453], [9.557, 3.952, 10.682], [6.04, 4.287, 8.411], [0.637, 3.886, 8.167], [9.206, 10.172, 1.134], [4.457, 1.012, 9.419], [3.93, 3.754, 10.171], [6.29, 1.808, 7.52], [3.708, 8.225, 9.25], [8.498, 8.728, 4.991], [10.585, 8.731, 7.092], [0.508, 7.25, 10.51], [1.998, 2.608, 5.546]], "Si": [[6.967, 6.681, 0.142], [5.696, 2.146, 1.331], [7.624, 9.952, 4.489], [9.388, 0.63, 2.306], [7.933, 5.058, 4.857], [1.02, 9.42, 6.149], [5.843, 0.383, 6.847], [9.546, 0.026, 10.23]], "Ti": [[3.216, 7.514, 7.123], [2.705, 6.329, 3.952], [3.545, 3.911, 6.062], [2.643, 0.794, 9.866], [6.284, 0.43, 9.886], [5.393, 8.46, 8.918], [5.02, 2.971, 8.984], [3.077, 1.053, 5.165], [0.0, 7.659, 8.611], [9.747, 4.471, 8.922], [9.941, 8.205, 0.849]], "Zr": [[3.074, 4.578, 1.334], [0.596, 1.951, 7.006], [8.252, 2.227, 6.554], [5.882, 5.854, 7.245], [0.361, 2.764, 1.082], [0.497, 4.133, 4.273], [1.982, 10.545, 1.937], [8.23, 3.963, 1.654], [5.535, 9.183, 1.818], [2.432, 4.797, 8.956], [9.984, 7.493, 4.332], [2.428, 7.803, 0.417], [5.501, 3.843, 3.752]]}}, "structure_relaxed_by_dft": {"cubic_cell_side_angstrom": 10.717, "positions_angstrom": {"O": [[7.365, 6.081, 5.964], [7.078, 0.246, 5.745], [3.584, 9.027, 1.85], [10.644, 1.178, 10.365], [2.363, 9.926, 10.561], [1.809, 1.148, 8.387], [2.524, 6.545, 2.005], [6.268, 2.403, 10.541], [9.581, 6.247, 8.478], [6.012, 9.409, 10.481], [1.464, 4.087, 0.007], [5.638, 0.533, 1.268], [8.954, 1.961, 1.509], [8.573, 0.293, 3.64], [8.073, 0.477, 9.716], [8.392, 7.46, 0.156], [8.577, 3.576, 7.948], [2.251, 1.578, 0.828], [9.515, 5.44, 4.875], [4.39, 0.251, 6.212], [1.711, 3.637, 2.604], [3.12, 6.018, 10.412], [6.36, 9.536, 3.595], [9.478, 7.6, 2.518], [0.263, 0.902, 2.537], [4.096, 5.169, 3.202], [3.486, 3.204, 7.78], [5.136, 7.815, 7.155], [3.73, 5.63, 7.464], [1.264, 0.302, 5.848], [5.13, 4.805, 5.592], [6.335, 6.888, 9.316], [10.054, 9.29, 9.67], [4.357, 2.562, 4.871], [7.121, 5.122, 0.471], [0.805, 8.789, 4.642], [7.304, 5.13, 3.338], [3.291, 7.376, 5.261], [9.978, 3.988, 2.618], [5.945, 7.33, 1.245], [2.293, 4.946, 5.225], [9.614, 0.989, 7.283], [6.066, 10.095, 8.126], [4.471, 3.025, 1.918], [7.427, 3.512, 5.162], [0.856, 6.191, 3.868], [0.886, 8.907, 1.622], [3.054, 0.379, 3.584], [1.579, 6.74, 8.12], [10.077, 2.912, 5.562], [2.347, 9.082, 6.985], [6.766, 2.681, 2.472], [9.565, 3.944, 10.686], [6.065, 4.309, 8.424], [0.63, 3.883, 8.159], [9.207, 10.163, 1.126], [4.468, 1.033, 9.424], [3.932, 3.75, 10.172], [6.277, 1.814, 7.54], [3.679, 8.199, 9.233], [8.499, 8.745, 4.992], [10.571, 8.675, 7.02], [0.504, 7.243, 10.481], [2.009, 2.612, 5.572]], "Si": [[6.971, 6.686, 0.149], [5.7, 2.146, 1.345], [7.621, 9.97, 4.492], [9.388, 0.628, 2.3], [7.94, 5.05, 4.864], [1.015, 9.421, 6.12], [5.839, 0.387, 6.862], [9.549, 0.018, 10.214]], "Ti": [[3.205, 7.515, 7.129], [2.703, 6.342, 3.929], [3.547, 3.917, 6.06], [2.657, 0.821, 9.871], [6.274, 0.424, 9.903], [5.372, 8.457, 8.916], [5.041, 2.99, 8.981], [3.083, 1.067, 5.173], [10.7, 7.642, 8.59], [9.739, 4.455, 8.927], [9.952, 8.201, 0.864]], "Zr": [[3.077, 4.579, 1.326], [0.597, 1.956, 7.025], [8.261, 2.208, 6.552], [5.882, 5.865, 7.241], [0.362, 2.766, 1.084], [0.495, 4.139, 4.272], [1.999, 10.55, 1.94], [8.232, 3.952, 1.65], [5.519, 9.175, 1.835], [2.425, 4.793, 8.956], [9.992, 7.501, 4.376], [2.423, 7.81, 0.4], [5.502, 3.855, 3.754]]}}, "run_times": ["melt and quench on the learned potential PET-MAD-S 1.6 (with VASP's single points, to correct its pressure), 6 runs (96 to 102 atoms): 8,223 to 9,243 s each on 4 vCPUs (AMD EPYC).", "r²SCAN+rVV10 relaxation in VASP, 6 runs (96 to 102 atoms): 438 to 1,102 s each on 16 vCPUs (AMD EPYC, Intel Xeon).", "r²SCAN response to a field in VASP, 4 runs (96 to 102 atoms): 1,314 to 1,744 s each on 16 vCPUs (AMD EPYC, Intel Xeon).", "r²SCAN+rVV10 force constants in VASP, 4 runs (96 to 102 atoms): 566 to 881 s each on 16 vCPUs (AMD EPYC, Intel Xeon).", "r²SCAN+rVV10 elastic constants in VASP, 6 runs (96 to 102 atoms): 742 to 1,659 s each on 16 vCPUs (AMD EPYC, Intel Xeon).", "HSE06 levels in VASP, 4 runs (96 to 102 atoms): 204 to 336 s each on 16 vCPUs (AMD EPYC, Intel Xeon).", "r²SCAN optical spectrum in VASP, 4 runs (96 to 102 atoms): 632 to 1,307 s each on 16 vCPUs (AMD EPYC, Intel Xeon)."]}